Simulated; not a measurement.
{"formula": "Ca6Si3O11(OH)2", "space_group": "P-1", "property": "band gap", "method": {"name": "HSE06, without phonons or spin–orbit coupling, but for the values that name the coupling", "program": "dft"}, "notes": ["Coordinates of k are in the reciprocal axes of the conventional cell."], "values": {"band_gap_eV": 6.35, "gap_type": "direct", "valence_top_at": "Γ", "conduction_bottom_at": "Γ", "least_direct_gap_eV": 6.35, "band_gap_with_spin_orbit_eV": 6.35}, "structure": {"cell": {"a": 6.815, "b": 6.923, "c": 12.852, "alpha": 90.95, "beta": 97.67, "gamma": 98.15}, "sites": [["Ca", "2i", 0.0636, 0.035, 0.3233], ["Ca", "2i", 0.0948, 0.4765, 0.7041], ["Ca", "2i", 0.1833, 0.8118, 0.1248], ["Ca", "2i", 0.3095, 0.7956, 0.5124], ["Ca", "2i", 0.3914, 0.4724, 0.2901], ["Ca", "2i", 0.4214, 0.8036, 0.899], ["H", "2i", 0.303, 0.9694, 0.7278], ["H", "2i", 0.434, 0.8859, 0.3238], ["Si", "2i", 0.1129, 0.2888, 0.0979], ["Si", "2i", 0.2155, 0.3006, 0.509], ["Si", "2i", 0.3105, 0.2824, 0.8841], ["O", "2i", 0.0222, 0.2171, 0.5659], ["O", "2i", 0.1101, 0.8102, 0.9473], ["O", "2i", 0.1173, 0.1824, 0.8038], ["O", "2i", 0.1156, 0.4907, 0.1641], ["O", "2i", 0.1416, 0.3718, 0.3911], ["O", "2i", 0.2437, 0.1547, 0.1776], ["O", "2i", 0.2471, 0.3329, 1], ["O", "2i", 0.2644, 0.8366, 0.7004], ["O", "2i", 0.3107, 0.7959, 0.3153], ["O", "2i", 0.3356, 0.4853, 0.5829], ["O", "2i", 0.3458, 0.1285, 0.4866], ["O", "2i", 0.3864, 0.4874, 0.8315], ["O", "2i", 0.4863, 0.147, 0.9092]], "relaxed_in": "r²SCAN", "starting_structure": "a measured one from the Crystallography Open Database"}, "ground_state": {"method": "r²SCAN", "program": "dft", "energy_above_hull_meV_per_atom": 0, "band_gap_eV": 5.27, "magnetic_order": "none"}, "notes_on_the_results": {"notes": ["The valence bands are as high at the zone-boundary point k = (0, 0.5, 0), to within 0.01 eV.", "Spin–orbit coupling doesn't change the gap in r²SCAN on this structure, and so is taken not to change HSE06's."], "on_the_method": {"known_error": "In our tests on 19 crystals other than halides to which it gave over 6 eV, HSE06 missed the measured gap, mostly an edge of absorption, by 0.65 eV on average, and was usually too narrow."}}, "run_times": {"this_property": ["HSE06 single point with band energies (48 atoms, 12 k-points, bands at 6 k-points): 40 s on 16 vCPUs (AMD EPYC).", "r²SCAN+SOC single point with band energies (48 atoms, 18 k-points, with a search for the band edges over many further k-points): 52 s on 16 vCPUs (AMD EPYC).", "Together these used 25 vCPU-minutes.", "Of these, the runs added for a study of the band edges with spin–orbit coupling (methods run: r²SCAN+SOC) used 14 vCPU-minutes.", "A calculation may also rest on runs that weren't added for it."]}}